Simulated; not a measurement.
{"formula": "Gd2Si0.75Ge0.25O5", "space_group": "P2_1/c", "property": "random alloy", "of": {"alloy": "Gd2Si1-xGexO5", "x": 0.25}, "method": {"name": "r²SCAN on a special quasirandom cell of 128 atoms, at 0 K and without the entropy of mixing; the gap is HSE06's without spin–orbit coupling, from that cell's highest filled level to its lowest empty one", "program": "The DFT code, and icet 4.0 for the arrangement", "known_error": "In our tests on 19 crystals other than halides to which it gave over 6 eV, HSE06 missed the measured gap, mostly an edge of absorption, by 0.65 eV on average, and was usually too narrow."}, "notes": ["The gap is that of one small arrangement, whose outermost levels may lie on a few atoms, so it can differ in a larger cell.", "In our tests two codes' mixing energies differed by up to 1.3 meV per atom, which here would be 0.06 eV in the interaction parameter.", "r²SCAN can choose the wrong magnetic order for an end member, or give one to a crystal that really has none.", "The cell holds only 4 Ge atoms, so it is a rough stand-in for a random alloy.", "The distances are means over each shared site's 4 nearest atoms."], "values": {"band_gap_eV": 6.21, "mixing_energy_meV_per_atom": 3.7, "interaction_parameter_eV_per_shared_site": 0.159, "formation_energy_eV_per_atom": -3.447, "net_spin_moment_μB_per_atom": 0.0, "mean_sizes_of_spin_moments_in_atomic_spheres_μB": {"Gd": 6.86}, "density_g_per_cm3": 6.85, "volume_Å3_per_atom": 13.13, "volume_above_vegards_law_percent": 0.0, "mean_nearest_neighbour_distances_Å": {"Si–O": 1.63, "Ge–O": 1.75}}, "structure": {"cell": {"a": 9.191, "b": 7.028, "c": 6.793, "beta": 106.68}, "sites": [["Gd", "4e", 0.0261, 0.1255, 0.233], ["Gd", "4e", 0.3794, 0.141, 0.0704], [{"Si": 0.75, "Ge": 0.25}, "4e", 0.2989, 0.5885, 0.0327], ["O", "4e", 0.1138, 0.6356, 0.9922], ["O", "4e", 0.1148, 0.1189, 0.9434], ["O", "4e", 0.2922, 0.0727, 0.3468], ["O", "4e", 0.3738, 0.0472, 0.7354], ["O", "4e", 0.3984, 0.7213, 0.53]], "relaxed_in": "r²SCAN", "starting_structure": "one between the relaxed Gd2SiO5 and Gd2GeO5, both begun in the structure of Gd2SiO5, which is a calculated one from the Materials Project"}, "ground_state": {"method": "r²SCAN", "program": "dft", "energy_above_hull_meV_per_atom": 4}, "notes_on_the_results": {"notes": ["Gd2GeO5 keeps this space group, but differs much from Gd2SiO5 in its atoms' places or its cell's shape, and the mixing energy and Vegard's law are taken from that form.", "The cell's spins were started in the antiferromagnetic order that was found for Gd2SiO5. No other start was tried, so a lower state may exist, and a real alloy's spins may be disordered. The mixing energy is taken from each end member's own lowest state, which for Gd2GeO5 is antiferromagnetic.", "The structure is the supercell's average, in Gd2SiO5's symmetry, and the atoms lie up to 0.26 Å from its sites. A learned potential took the relaxation's first steps, and DFT finished it.", "The formation energy is relative to ferromagnetic hcp Gd, diamond Ge, diamond Si and O₂ molecules."]}, "run_times": {"this_property": ["The learned potential PET-OMat, first guess at the structure, which DFT may not use, 2 runs (32 atoms): 11 to 14 s each on 4 vCPUs (AMD EPYC).", "r²SCAN single point, 56 runs (spin-polarised): from 9 s (32 atoms, 24 k-points) to 81 s (32 atoms, 96 k-points) on 16 vCPUs, summing to 17 min.", "r²SCAN relaxation (32 atoms, 24 k-points, spin-polarised, 7 steps): 25 s on 16 vCPUs (AMD EPYC).", "r²SCAN single point with band energies, 2 runs (32 atoms, 96 k-points, spin-polarised): 60 s (bands at 26 k-points) and 1.7 min (bands at 85 k-points) on 16 vCPUs (AMD EPYC).", "r²SCAN single point, 58 runs (spin-polarised): from 11 s (32 atoms, 24 k-points, light settings) to 11 min (128 atoms, 36 k-points) on 16 vCPUs (Intel Xeon), summing to 37 min.", "r²SCAN relaxation, 4 runs (spin-polarised): from 17 s (32 atoms, 24 k-points, 2 steps) to 6.8 min (128 atoms, 8 k-points, 6 steps) on 16 vCPUs (Intel Xeon), summing to 8.2 min.", "r²SCAN single point with band energies, 6 runs (spin-polarised): from 92 s (32 atoms, 90 k-points, bands at 5 k-points) to 27 min (128 atoms, 36 k-points, bands at 33 k-points) on 16 vCPUs (Intel Xeon), summing to 89 min.", "The learned potential PET-OMat, relaxations of the shaken end members, with the choice of their supercell (128 atoms): 54 s on 4 vCPUs (Intel Xeon).", "icet and the learned potential PET-OMat, search for a special quasirandom structure, and its relaxation to start DFT from (128 atoms): 66 s on 4 vCPUs (Intel Xeon).", "HSE06 single point with band energies (128 atoms, 4 k-points, bands at 1 k-point, spin-polarised): 7.3 min on 32 vCPUs (Intel Xeon).", "Together these used 45 vCPU-hours.", "Its runs, timed or not, include those on its pure end members."]}}